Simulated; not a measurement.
{"series": "Core levels of the products of the adsorption of H2O2 on the metals, nitrides and oxides that meet in selective deposition", "what_changes": "the surface", "about": "These values are gathered from the members' own records, and the series may have further members that aren't given here. A pair of members is compared in the methods that have both. The methods disagree on it if two put it in opposite orders, each by more than any stated margin, and it's otherwise too close to tell if one is within that margin. Signs are counted likewise. A percentage is null where the mean size is within the margin. Agreement between methods doesn't show that they're right.", "quantities": [{"quantity": "O 1s binding energy from the Fermi level, in eV", "methods_and_checks": ["Plane-wave PAW DFT in VASP 6.6.1, as the difference of total energies with and without a core hole, corrected on a surface for the hole's periodic images. Each functional takes the same structure, which r²SCAN+rVV10 in our DFT code relaxed, mostly from a learned potential's proposal. Each element's binding energies are tied to one measured line, so the functionals' agreement on their size shows little, and it's their changes between members that test them. The runs have a frozen core, and on our test molecules r²SCAN's 2p shifts of Al, Si, P and S were on average 6 to 7% larger than all-electron PySCF's, by up to 0.6 eV, and some metals' were off by as large a share or more. A small shift whose initial- and final-state parts nearly cancel can be off by a larger one. A member with unlike atoms of an element gives the sort that its note names. Unless the quantity names an element, that atom can be of another element from one member to the next, as the one that binds comes first. Outside metals each face has its own zero, its vacuum level, so a change of binding energy between faces includes that of their potentials, and spectra wouldn't show it as it stands. Members can differ in their site and coverage, and their own records have the known errors."], "members": [{"member": "bare Cu(111)", "note": "1s of O in OH, bonded to H, and to 3 Cu of the surface", "r²SCAN": 531.15, "RPBE": 531.17, "PBEsol": 531.29}, {"member": "bare Co(0001)", "note": "1s of O in OH, bonded to H, and to 3 Co of the surface", "r²SCAN": 531.56, "RPBE": 531.63, "PBEsol": 531.78}, {"member": "bare Mo(110)", "note": "1s of O in OH, bonded to H, and to 3 Mo of the surface", "r²SCAN": 532.39, "RPBE": 532.35, "PBEsol": 532.5}, {"member": "Mo(110), with half a layer of O in threefold hollows (2×1)", "note": "1s of O in OH, bonded to H, and to 3 Mo of the surface", "r²SCAN": 532.11, "RPBE": 532.09, "PBEsol": 532.25}, {"member": "bare W(110)", "note": "1s of O in OH, bonded to H, and to 3 W of the surface; its sort is unchecked against measurements", "r²SCAN": 532.74, "RPBE": 532.7, "PBEsol": 532.84}, {"member": "bare TiN(100)", "note": "1s of O in OH, bonded to H, and to Ti of the surface; its sort is unchecked against measurements", "r²SCAN": 530.6, "RPBE": 530.54, "PBEsol": 530.57}, {"member": "TiN(111), with a full layer of O in the places of the next N, and H on one O in three", "note": "1s of O in OH, bonded to H, and to Ti of the surface; its sort is unchecked against measurements", "r²SCAN": 531.82, "RPBE": 531.65, "PBEsol": 531.74}], "agreement": {"margin": 0.1, "all methods": {"on_each_member's_sign": {"agree": 7, "disagree": 0}, "on_each_pair's_order": {"agree": 20, "disagree": 0, "too_close_to_tell": 1}}, "RPBE against r²SCAN": {"on_each_member's_sign": {"agree": 7, "disagree": 0}, "on_each_pair's_order": {"agree": 20, "disagree": 0, "too_close_to_tell": 1}, "mean_difference": -0.0343, "mean_absolute_difference_as_percent_of_the_mean_size": 0.0, "mean_absolute_difference_in_changes_between_members_as_percent_of_their_mean_size": 9.5}, "PBEsol against r²SCAN": {"on_each_member's_sign": {"agree": 7, "disagree": 0}, "on_each_pair's_order": {"agree": 20, "disagree": 0, "too_close_to_tell": 1}, "mean_difference": 0.0857, "mean_absolute_difference_as_percent_of_the_mean_size": 0.0, "mean_absolute_difference_in_changes_between_members_as_percent_of_their_mean_size": 13.5}}}, {"quantity": "shift from free H2O2's O bonded to H and O, in eV", "methods_and_checks": ["Plane-wave PAW DFT in VASP 6.6.1, as the difference of total energies with and without a core hole, corrected on a surface for the hole's periodic images. Each functional takes the same structure, which r²SCAN+rVV10 in our DFT code relaxed, mostly from a learned potential's proposal. Each element's binding energies are tied to one measured line, so the functionals' agreement on their size shows little, and it's their changes between members that test them. The runs have a frozen core, and on our test molecules r²SCAN's 2p shifts of Al, Si, P and S were on average 6 to 7% larger than all-electron PySCF's, by up to 0.6 eV, and some metals' were off by as large a share or more. A small shift whose initial- and final-state parts nearly cancel can be off by a larger one. A member with unlike atoms of an element gives the sort that its note names. Unless the quantity names an element, that atom can be of another element from one member to the next, as the one that binds comes first. Outside metals each face has its own zero, its vacuum level, so a change of binding energy between faces includes that of their potentials, and spectra wouldn't show it as it stands. Members can differ in their site and coverage, and their own records have the known errors."], "members": [{"member": "bare Cu(111)", "note": "1s of O in OH, bonded to H, and to 3 Cu of the surface; counted from free H2O2's O bonded to H and O", "r²SCAN": -4.87, "RPBE": -5.07, "PBEsol": -4.76}, {"member": "bare Co(0001)", "note": "1s of O in OH, bonded to H, and to 3 Co of the surface; counted from free H2O2's O bonded to H and O", "r²SCAN": -4.31, "RPBE": -4.43, "PBEsol": -4.09}, {"member": "bare Mo(110)", "note": "1s of O in OH, bonded to H, and to 3 Mo of the surface; counted from free H2O2's O bonded to H and O", "r²SCAN": -3.86, "RPBE": -4.05, "PBEsol": -3.73}, {"member": "Mo(110), with half a layer of O in threefold hollows (2×1)", "note": "1s of O in OH, bonded to H, and to 3 Mo of the surface; counted from free H2O2's O bonded to H and O", "r²SCAN": -3.67, "RPBE": -3.86, "PBEsol": -3.57}, {"member": "bare W(110)", "note": "1s of O in OH, bonded to H, and to 3 W of the surface; counted from free H2O2's O bonded to H and O; its sort is unchecked against measurements", "r²SCAN": -3.22, "RPBE": -3.46, "PBEsol": -3.21}, {"member": "bare TiN(100)", "note": "1s of O in OH, bonded to H, and to Ti of the surface; counted from free H2O2's O bonded to H and O; its sort is unchecked against measurements", "r²SCAN": -7.57, "RPBE": -7.68, "PBEsol": -7.49}, {"member": "TiN(111), with a full layer of O in the places of the next N, and H on one O in three", "note": "1s of O in OH, bonded to H, and to Ti of the surface; counted from free H2O2's O bonded to H and O; its sort is unchecked against measurements", "r²SCAN": -5.57, "RPBE": -5.85, "PBEsol": -5.68}, {"member": "Si(100)-(2×1), with one H on each dimer atom", "note": "1s of O, bonded to 2 Si of the surface; counted from free H2O2's O bonded to H and O", "r²SCAN": -4.69, "HSE06": -4.79, "PBEsol": -4.74}, {"member": "amorphous SiO₂ with 4.1 Si–CH₃ per nm²", "note": "1s of O in OH, bonded to H, and to Si of the surface; counted from free H2O2's O bonded to H and O; its sort is unchecked against measurements", "r²SCAN": -3.9, "HSE06": -3.95, "PBEsol": -4.03}, {"member": "α-cristobalite SiO₂(101) with 2.4 OSiMe₃ and 2.4 OH per nm²", "note": "1s of O in OH, bonded to H, and to Si of the surface; counted from free H2O2's O bonded to H and O; its sort is unchecked against measurements", "r²SCAN": -4.63, "HSE06": -4.7, "PBEsol": -4.76}], "agreement": {"margin": 0.1, "all methods": {"on_each_member's_sign": {"agree": 10, "disagree": 0}, "on_each_pair's_order": {"agree": 40, "disagree": 0, "too_close_to_tell": 5}}, "PBEsol against r²SCAN": {"on_each_member's_sign": {"agree": 10, "disagree": 0}, "on_each_pair's_order": {"agree": 40, "disagree": 0, "too_close_to_tell": 5}, "mean_difference": 0.023, "mean_absolute_difference_as_percent_of_the_mean_size": 2.3, "mean_absolute_difference_in_changes_between_members_as_percent_of_their_mean_size": 10.9}, "RPBE against r²SCAN": {"on_each_member's_sign": {"agree": 7, "disagree": 0}, "on_each_pair's_order": {"agree": 21, "disagree": 0}, "mean_difference": -0.19, "mean_absolute_difference_as_percent_of_the_mean_size": 4.0, "mean_absolute_difference_in_changes_between_members_as_percent_of_their_mean_size": 4.3}, "HSE06 against r²SCAN": {"on_each_member's_sign": {"agree": 3, "disagree": 0}, "on_each_pair's_order": {"agree": 2, "disagree": 0, "too_close_to_tell": 1}, "mean_difference": -0.0733, "mean_absolute_difference_as_percent_of_the_mean_size": 1.7, "mean_absolute_difference_in_changes_between_members_as_percent_of_their_mean_size": 6.3}}}, {"quantity": "shift from the substrate's own line, of a surface atom that the species has changed, in eV", "methods_and_checks": ["Plane-wave PAW DFT in VASP 6.6.1, as the difference of total energies with and without a core hole, corrected on a surface for the hole's periodic images. Each functional takes the same structure, which r²SCAN+rVV10 in our DFT code relaxed, mostly from a learned potential's proposal. Each element's binding energies are tied to one measured line, so the functionals' agreement on their size shows little, and it's their changes between members that test them. The runs have a frozen core, and on our test molecules r²SCAN's 2p shifts of Al, Si, P and S were on average 6 to 7% larger than all-electron PySCF's, by up to 0.6 eV, and some metals' were off by as large a share or more. A small shift whose initial- and final-state parts nearly cancel can be off by a larger one. A member with unlike atoms of an element gives the sort that its note names. Unless the quantity names an element, that atom can be of another element from one member to the next, as the one that binds comes first. Outside metals each face has its own zero, its vacuum level, so a change of binding energy between faces includes that of their potentials, and spectra wouldn't show it as it stands. Members can differ in their site and coverage, and their own records have the known errors."], "members": [{"member": "bare Cu(111)", "note": "2p3/2 of surface Cu bonded to 9 Cu, and to O of the species", "r²SCAN": -0.4, "RPBE": -0.4, "PBEsol": -0.39}, {"member": "bare Co(0001)", "note": "2p3/2 of surface Co bonded to 9 Co, and to O of the species; its own record has a doubt", "r²SCAN": -0.09, "RPBE": -0.15, "PBEsol": -0.16}, {"member": "bare Mo(110)", "note": "3d5/2 of surface Mo bonded to 10 Mo, and to O of the species", "r²SCAN": -0.06, "RPBE": -0.09, "PBEsol": -0.08}, {"member": "Mo(110), with half a layer of O in threefold hollows (2×1)", "note": "3d5/2 of surface Mo bonded to O and 10 Mo, and to O of the species", "r²SCAN": 0.23, "RPBE": 0.19, "PBEsol": 0.19}, {"member": "bare W(110)", "note": "4f7/2 of surface W bonded to 10 W, and to O of the species; its sort is unchecked against measurements", "r²SCAN": -0.12, "RPBE": -0.11, "PBEsol": -0.1}, {"member": "bare TiN(100)", "note": "2p3/2 of surface Ti bonded to 5 N, and to O of the species; its sort is unchecked against measurements", "r²SCAN": 0.85, "RPBE": 0.74, "PBEsol": 0.71}, {"member": "TiN(111), with a full layer of O in the places of the next N, and H on one O in three", "note": "2p3/2 of surface Ti bonded to 3 O, and to 2 O of the species; its sort is unchecked against measurements", "r²SCAN": 1.51, "RPBE": 1.34, "PBEsol": 1.3}, {"member": "Si(100)-(2×1), with one H on each dimer atom", "note": "2p3/2 of surface Si bonded to H and 2 Si, and to O of the species", "r²SCAN": 1.25, "HSE06": 1.22, "PBEsol": 1.1}, {"member": "amorphous SiO₂ with 4.1 Si–CH₃ per nm²", "note": "2p3/2 of surface Si bonded to 3 O, and to O of the species; its sort is unchecked against measurements", "r²SCAN": -0.34, "HSE06": -0.32, "PBEsol": -0.33}, {"member": "α-cristobalite SiO₂(101) with 2.4 OSiMe₃ and 2.4 OH per nm²", "note": "2p3/2 of surface Si bonded to O and 2 C, and to O of the species; its sort is unchecked against measurements", "r²SCAN": -1.93, "HSE06": -1.93, "PBEsol": -1.79}], "agreement": {"margin": 0.1, "all methods": {"on_each_member's_sign": {"agree": 7, "disagree": 0, "too_close_to_tell": 3}, "on_each_pair's_order": {"agree": 41, "disagree": 0, "too_close_to_tell": 4}}, "PBEsol against r²SCAN": {"on_each_member's_sign": {"agree": 7, "disagree": 0, "too_close_to_tell": 3}, "on_each_pair's_order": {"agree": 41, "disagree": 0, "too_close_to_tell": 4}, "mean_difference": -0.045, "mean_absolute_difference_as_percent_of_the_mean_size": 11.9, "mean_absolute_difference_in_changes_between_members_as_percent_of_their_mean_size": 10.8}, "RPBE against r²SCAN": {"on_each_member's_sign": {"agree": 5, "disagree": 0, "too_close_to_tell": 2}, "on_each_pair's_order": {"agree": 18, "disagree": 0, "too_close_to_tell": 3}, "mean_difference": -0.0571, "mean_absolute_difference_as_percent_of_the_mean_size": 12.9, "mean_absolute_difference_in_changes_between_members_as_percent_of_their_mean_size": 9.9}, "HSE06 against r²SCAN": {"on_each_member's_sign": {"agree": 3, "disagree": 0}, "on_each_pair's_order": {"agree": 3, "disagree": 0}, "mean_difference": -0.00333, "mean_absolute_difference_as_percent_of_the_mean_size": 1.4, "mean_absolute_difference_in_changes_between_members_as_percent_of_their_mean_size": 1.6}}}, {"quantity": "O 1s binding energy from the clean face's vacuum level, in eV", "methods_and_checks": ["Plane-wave PAW DFT in VASP 6.6.1, as the difference of total energies with and without a core hole, corrected on a surface for the hole's periodic images. Each functional takes the same structure, which r²SCAN+rVV10 in our DFT code relaxed, mostly from a learned potential's proposal. Each element's binding energies are tied to one measured line, so the functionals' agreement on their size shows little, and it's their changes between members that test them. The runs have a frozen core, and on our test molecules r²SCAN's 2p shifts of Al, Si, P and S were on average 6 to 7% larger than all-electron PySCF's, by up to 0.6 eV, and some metals' were off by as large a share or more. A small shift whose initial- and final-state parts nearly cancel can be off by a larger one. A member with unlike atoms of an element gives the sort that its note names. Unless the quantity names an element, that atom can be of another element from one member to the next, as the one that binds comes first. Outside metals each face has its own zero, its vacuum level, so a change of binding energy between faces includes that of their potentials, and spectra wouldn't show it as it stands. Members can differ in their site and coverage, and their own records have the known errors."], "members": [{"member": "Si(100)-(2×1), with one H on each dimer atom", "note": "1s of O, bonded to 2 Si of the surface", "r²SCAN": 536.19, "HSE06": 536.1, "PBEsol": 536.23}, {"member": "amorphous SiO₂ with 4.1 Si–CH₃ per nm²", "note": "1s of O in OH, bonded to H, and to Si of the surface; its sort is unchecked against measurements", "r²SCAN": 536.98, "HSE06": 536.95, "PBEsol": 536.95}, {"member": "α-cristobalite SiO₂(101) with 2.4 OSiMe₃ and 2.4 OH per nm²", "note": "1s of O in OH, bonded to H, and to Si of the surface; its sort is unchecked against measurements", "r²SCAN": 536.25, "HSE06": 536.19, "PBEsol": 536.21}], "agreement": {"margin": 0.1, "all methods": {"on_each_member's_sign": {"agree": 3, "disagree": 0}, "on_each_pair's_order": {"agree": 2, "disagree": 0, "too_close_to_tell": 1}}, "HSE06 against r²SCAN": {"on_each_member's_sign": {"agree": 3, "disagree": 0}, "on_each_pair's_order": {"agree": 2, "disagree": 0, "too_close_to_tell": 1}, "mean_difference": -0.06, "mean_absolute_difference_as_percent_of_the_mean_size": 0.0, "mean_absolute_difference_in_changes_between_members_as_percent_of_their_mean_size": 7.6}, "PBEsol against r²SCAN": {"on_each_member's_sign": {"agree": 3, "disagree": 0}, "on_each_pair's_order": {"agree": 2, "disagree": 0, "too_close_to_tell": 1}, "mean_difference": -0.01, "mean_absolute_difference_as_percent_of_the_mean_size": 0.0, "mean_absolute_difference_in_changes_between_members_as_percent_of_their_mean_size": 10.1}}}]}